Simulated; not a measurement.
{"formula": "Fr2LiYbCl6", "space_group": "Fm-3m", "property": "relaxed structure and formation energy", "method": {"name": "r²SCAN+rVV10", "program": "dft", "known_error": "On compounds with a large volume per atom in our tests, it missed measured formation enthalpies by 0.06 eV per atom and volumes by 1.7% on average."}, "notes": ["A learned potential took the relaxation's first steps, and DFT finished it. No distortion of lower symmetry was looked for, except any that an order of spins or orbitals brings, so the crystal may be unstable against one.", "The values with spin–orbit coupling rest on a further run, with no atom moved and the spins started along c. All the others leave it out.", "The hull is built from a list of measured and predicted phases of these elements, in the same method. Most of those were relaxed by a learned potential and then loosely by DFT, which in a few left the potential's cell as it was.", "The formation energy is relative to bcc Fr (a calculated form, as the solid has never been made), bcc Li, fcc Yb and Cl₂ molecules.", "Our list of phases has no other structure of this formula, so none was compared.", "Nearly all the compounds of Fr from which the hull is built are copies of like elements' compounds, so a missing competing phase is likelier than usual.", "r²SCAN binds trivalent Yb too weakly, by about 0.6 eV for each Yb atom beyond its usual error, and divalent YbCl₂ by 0.4, in our tests against measurement. It also puts Yb's filled 4f levels too high, which narrows the gap of a compound of divalent Yb or closes it.", "Francium has no stable isotope, so this crystal is radioactive.", "Beside the open 4f shell of trivalent Ce, Eu or Yb, the gap in r²SCAN+rVV10 usually opens at the 4f levels, and was 4 to 8 times too narrow in our tests on five oxides.", "r²SCAN+rVV10 can choose the wrong magnetic order, or give one to a crystal that really has none."], "caution": "Some of these results are doubtful; see the notes after them.", "structure": {"cell": {"a": 10.408}, "sites": [["Fr", "8c", 0.25, 0.25, 0.25], ["Li", "4a", 0, 0, 0], ["Yb", "4b", 0.5, 0.5, 0.5], ["Cl", "24e", 0.2505, 0, 0]], "relaxed_in": "r²SCAN+rVV10", "before_relaxation": {"source": "a guess, made by putting other elements into another crystal's structure, with its cell estimated from like compounds, by learned potentials and a fit to DFT's volumes", "space_group": "Fm-3m", "cell": {"a": 10.523}, "sites": [["Fr", "8c", 0.25, 0.25, 0.25], ["Li", "4a", 0, 0, 0], ["Yb", "4b", 0.5, 0.5, 0.5], ["Cl", "24e", 0.2501, 0, 0]]}}, "values": {"formation_energy_eV_per_atom": -2.396, "energy_above_hull_meV_per_atom": 0, "band_gap_eV": 0.54, "gap_is_direct": false, "least_direct_gap_eV": 0.63, "density_g_per_cm3": 4.94, "volume_Å3_per_atom": 28.19, "magnetic_order": "ferromagnetic", "kind_of_order_is_decided_in_this_method": false, "net_moment_μB_per_formula_unit": 1.0, "formation_energy_with_spin_orbit_eV_per_atom": -2.406, "band_gap_with_spin_orbit_eV": 0.47, "dimensions_of_bonding": 3, "is_polar": false, "nearest_neighbours_Å": {"Yb–Cl": 2.6, "Li–Cl": 2.61, "Fr–Cl": 3.68}, "neighbours": {"Fr": "12 Cl at 3.68 Å [FrCl₁₂ cuboctahedron]", "Li": "6 Cl at 2.61 Å [LiCl₆ octahedron]", "Yb": "6 Cl at 2.60 Å [YbCl₆ octahedron]", "Cl": "1 Yb at 2.60 Å, 1 Li at 2.61 Å and 4 Fr at 3.68 Å"}, "lowest_mixture_of_other_formulas": [{"formula": "Fr2YbCl5", "space_group": "Pnma", "share_of_atoms": 0.8, "formation_energy_eV_per_atom": -2.434, "structure_is_by_analogy": true}, {"formula": "LiCl", "space_group": "Fm-3m", "share_of_atoms": 0.2, "formation_energy_eV_per_atom": -2.126, "structure_is_from": "the Materials Project"}], "energy_above_that_mixture_meV_per_atom": -24}, "notes_on_the_results": {"notes": ["Through its 6 Cl, Li shares corners with 6 Yb. Through its 6 Cl, Yb shares corners with 6 Li. That count leaves out Fr.", "The relaxed crystal is itself among the listed phases, one built by analogy with a form of Cs₂LiTmCl₆.", "The magnetic order is undecided, since the states that were compared may fill their orbitals differently.", "A distortion to a lower symmetry strains the crystal by up to 0.5%, which is averaged out in the structure that is given.", "The band gap is indirect, from Γ to L. Both edges of the gap belong to the minority spin. The least direct gap within one spin lies at a point near k = (0.35, 0.33, 0.18). Here k is in the reciprocal axes of the conventional cell."]}, "run_times": {"relaxation_and_ground_state": ["The learned potential PET-MAD, first guess at the structure, which DFT may not use (10 atoms): 9 s on 4 vCPUs (Intel Xeon).", "r²SCAN+rVV10 single point, 11 runs (10 atoms): from 19 s (4×4×4 k-mesh, spin-polarised, light settings) to 90 s (3×3×3 k-mesh, spin-polarised) on 4 vCPUs, summing to 10 min.", "r²SCAN+rVV10 single point, 9 runs (spin-polarised): from 22 s (20 atoms, 64 k-points, light settings) to 51 s (20 atoms, 108 k-points) on 16 vCPUs, summing to 5.1 min.", "r²SCAN+rVV10 relaxation, 3 runs (spin-polarised): from 57 s (20 atoms, 36 k-points, 4 steps) to 68 s (10 atoms, 5×5×5 k-mesh, 6 steps) on 16 vCPUs (AMD EPYC), summing to 3.0 min.", "r²SCAN+rVV10 single point with band energies, 4 runs (10 atoms, 5×5×5 k-mesh, spin-polarised): from 17 s to 25 s (both of those: bands at 19 k-points) on 16 vCPUs, summing to 83 s.", "r²SCAN+rVV10 single point with band energies (10 atoms, 50 k-points, bands at 13 k-points, spin-polarised): 78 s on 4 vCPUs (Intel Xeon).", "r²SCAN+rVV10+SOC single point with band energies (10 atoms, 50 k-points, bands at 13 k-points): 4.1 min on 16 vCPUs (AMD EPYC).", "Together these used 4.4 vCPU-hours."]}}